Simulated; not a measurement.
{"formula": "Cu2Ga2TeS3", "space_group": "C2", "property": "point defect", "of": {"defect": "Si on Ga's site"}, "method": {"name": "DD-RSH-CAM supercell at one k-point, with the atoms held where r²SCAN left them after a search in PBEsol, and corrected for its size", "program": "VASP 6.6.1, with our DFT code for the band gap and the permittivities, our DFT code for the step to the valence-band top, and pydefect 0.10.1 for the correction", "known_error": "Seventeen donors' levels were 0.19 eV from measured ones on average, but the six deeper than 0.1 eV were 0.4 off and the worst 1.7. Any check of this hybrid's levels against measurement, here or in the notes, used r²SCAN's step from the supercell's highest filled level to the valence-band top. None was repeated with the hybrid's own step, which is used here. That step is calculated in our DFT code, and is taken to be the same in VASP."}, "notes": ["Charges from +1 to −1 were calculated, in a supercell of 48 atoms whose images lie 10.3 Å apart. There, at one mean-value k-point, away from Γ, VASP relaxed eleven defect structures with PBEsol, and then, with r²SCAN, the best at each charge that the defect held. A relaxation stops, often at its first step in the second functional, once it is predicted to gain under 4 meV more in the first or 8 meV in the second, and that gain is counted. One that runs out of steps may have up to 50 meV left. The size correction (after Kumagai and Oba) uses a static permittivity of 10.7 to 11.6 by axis.", "Only the nearest neighbours are listed, so longer bonds may be left out.", "The remaining notes are on the crystal's structure and ground state.", "r²SCAN puts Cu's and Ag's filled d levels too high, so such a compound's gap is typically 0.6 to 1.1 eV too narrow, and can close."], "structure": {"cell": {"a": 12.141, "b": 5.484, "c": 5.513, "beta": 116.31}, "sites": [["Cu", "4c", 0.1382, 0, 0.8629], ["Ga", "4c", 0.1301, 0.5417, 0.3961], ["Te", "2a", 0, 0.2593, 0], ["S", "2b", 0, 0.78, 0.5], ["S", "4c", 0.25, 0.2769, 0.746]], "relaxed_in": "r²SCAN", "starting_structure": "a calculated one from the Open Quantum Materials Database"}, "values": {"host_band_gap_eV": 2.23, "stable_charges": [1, -1], "transition_levels": [{"charges": "+1/-1", "above_valence_band_eV": 2.03, "below_conduction_band_eV": 0.21}]}, "ground_state": {"method": "r²SCAN", "program": "our DFT code", "energy_above_hull_meV_per_atom": 42, "magnetic_order": "none"}, "notes_on_the_results": {"notes": ["VASP then ran DD-RSH-CAM on three of the defect's structures and on the perfect cell, with the atoms held. Those are the states that were stable in r²SCAN or might become so, and the hybrid hasn't tested any other charge. The valence-band top is the perfect cell's highest level, moved by DD-RSH-CAM's own step from its k-point to the true top, and the gap of 2.2 eV is DD-RSH-CAM's by our DFT code. These values leave out spin–orbit coupling, which narrows the ground state's gap by 0.02 eV. The step from the perfect cell's highest filled level to the valence-band top is 0.12 eV, by two DD-RSH-CAM runs in our DFT code on r²SCAN's structures: the perfect supercell at its one k-point, and the crystal's own cell on a k-mesh. Having only one k-point shifts that level, usually downwards through the exact exchange, and counting the step from it cancels that error. DD-RSH-CAM's share of exact exchange falls from 100% at short range to 12% at long range, which is the inverse of the crystal's electronic permittivity, and is half way between at 0.4 Å. In our tests DD-RSH-CAM gives Cu₂O its measured gap, but makes those of CuCl, CuBr and CuI 0.5 to 0.8 eV too wide.", "As the Fermi level rises through the gap, the defect's charge goes from +1 to −1. (+1/−1) lies 2.03 eV above the valence-band top and 0.21 eV below the conduction-band bottom. It takes more than one electron at once (negative U), and there the charge 0 lies 0.13 eV higher.", "Counting from the valence-band top, the study from r²SCAN's energies, in HSE06's gap of 1.8 eV, has (+1/−1) at 1.61 eV. That puts (+1/−1) 0.16 eV below HSE06's conduction-band bottom.", "At a charge of +1, it has 3 S at 2.17 to 2.20 Å and 1 Te at 2.51 Å, where Ga had 3 S at 2.31 to 2.34 Å and 1 Te at 2.57 Å. At a charge of −1, it has 3 S at 2.44 to 2.49 Å, 1 Cu at 2.58 Å and 1 Te at 2.86 Å, where Ga had 3 S at 2.31 to 2.34 Å and 1 Te at 2.57 Å, and lies 0.7 Å off the site."]}, "run_times": {"this_property": ["Our DFT code, r²SCAN DFPT permittivity and Born charges with their ground state (8 atoms, 128 k-points, 432-point k-mesh for the density and further k-points of its own for the field's response): 2.0 min on 16 vCPUs (AMD EPYC).", "Our DFT code, RPA@r²SCAN dielectric matrix at one q-point with its ground state (8 atoms, 4 k-points, 686 empty bands, 150 eV screening cutoff): 11 s on 16 vCPUs (AMD EPYC).", "Our DFT code, DD-RSH-CAM single point (8 atoms, 5×5×5 k-mesh): 2.2 min on 16 vCPUs (AMD EPYC).", "Our DFT code, DD-RSH-CAM's screened stand-in single point with band energies (8 atoms, 5×5×5 k-mesh, bands at 3 k-points): 2.5 min on 16 vCPUs (AMD EPYC).", "Our DFT code, r²SCAN single point (8 atoms, 60 k-points): 8 s on 4 vCPUs (AMD EPYC).", "Our DFT code, HSE06 single point with band energies (8 atoms, 5×5×5 k-mesh, bands at 3 k-points): 2.5 min on 16 vCPUs (AMD EPYC).", "Our DFT code, r²SCAN single point with band energies (8 atoms, 128 k-points, bands at 4 k-points): 13 s on 4 vCPUs (AMD EPYC).", "Our DFT code, r²SCAN DFPT Γ-point phonons, permittivity and Born charges with their ground state (8 atoms, 128 k-points, 432-point k-mesh for the density and further k-points of its own for the field's response): 2.4 min on 16 vCPUs (AMD EPYC).", "pydefect, finite-size charge corrections, 13 runs: 2 s each on 4 vCPUs (AMD EPYC), summing to 26 s.", "Our DFT code, DD-RSH-CAM single point of the perfect supercell for the step to the valence-band top (48 atoms, 1 k-point): 32 s on 16 vCPUs (Intel Xeon).", "Our DFT code, DD-RSH-CAM single point with band edges for the step to the valence-band top (8 atoms, 125 k-points): 41 s on 16 vCPUs (Intel Xeon).", "Its runs, timed or not, include those on the perfect crystal, and the semilocal search for the defect's structures."]}}